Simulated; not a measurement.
{"material": "Mo₈P₅ on Si(111)", "family": "metallic compounds on silicon and germanium", "design": {"semiconductor": "Si", "face": "(111)", "contact": "Mo8P5"}, "name": "Mo₈P₅ on Si(111)", "semiconductor": "Si", "semiconductor_face": "(111)", "contact": "Mo8P5", "contact_structure": "relaxed from COD 1527600", "contact_space_group": "Pm", "spin": "none, so any magnetic order is left out", "terminating_element": null, "segregated_element": null, "method": "Periodic cells of alternating semiconductor and contact, each with two interfaces and its own orientation of the contact, which takes the strain. The learned potential PET-MAD chose each cell's endings and arrangement. Our DFT code then relaxed all but the semiconductor's middle in r²SCAN (PAW, 480 eV). A barrier joins r²SCAN's Fermi level to the bulk's HSE06 band edges through the electrostatic potential in that middle, with spin–orbit coupling in the valence edge. It and the interface energy are means of the cell's two interfaces. The interface energy is against the bulk semiconductor and the strained contact, whose strain energy is the learned potential's, at the chemical potentials given, which are in the middle of any range that is left free, and against the pure element for any added atoms. That with no reservoir has each cell at the potentials that favour it least, of those that the two crystals allow. A relaxation has settled once its forces are under 0.12 eV/Å and the next step promises under 0.03 eV, or once they are under 0.35 eV/Å and two steps have gained under 0.03 eV.", "check_against_measurements": {"summary": "This method failed its comparison with measurements on such contacts. Against published barriers of 12 compound contacts on Si and Ge, half of them sputtered nitrides and most with one reading, it was 0.30 eV off (root mean square). The difference between two contacts was 0.36 eV off, which is worse than the 0.26 eV of predicting none, and had the right sign in only 7 of 18 pairs that differ by 0.2 eV or more. Three of the nitrides, including the worst miss, had an amorphous layer at the interface, which the calculation lacks, but it fails without them too. SiGe and interface energies are unchecked. So these values are this method's, and aren't known to be a real contact's.", "properties": {}}, "notes": ["every interface is clean and at 0 K; the search lets the outer 3 to 4 Å of each crystal mix, which for a reactive metal can take up most or all of the contact, as that may be only 11 Å thick", "the search is short and can miss the lowest arrangement, and the barriers have no image lowering or band bending", "the k-mesh is shifted to leave out the zone's centre, so states at a band's very edge aren't sampled; a negative barrier means that the Fermi level lies in the band, and its size is rough", "VASP supplied the band edges' small steps from the k-mesh to the true extrema, and the spin–orbit shift"], "caution": "Some of these results are doubtful; see the notes after them.", "electron_barrier_eV": 0.66, "hole_barrier_eV": 0.46, "hse06_band_gap_eV": 1.12, "interface_energy_J_per_m2": 1.09, "interface_energy_with_no_reservoir_J_per_m2": 1.24, "values_are": "means over the cells", "cells_without_a_result": 0, "barrier_standard_error_eV": 0.08, "barrier_standard_error_is": "from the difference between a cell's two interfaces", "chemical_potentials_against_the_elements_eV": {"Si": 0.0, "Mo": -0.42, "P": -0.67}, "cells": [{"contact_face": "(001)", "contact_strains_percent": [1.9, -3.9], "area_angstrom2": 102.5, "formula": "Mo70P45Si137", "electron_barrier_eV": 0.7, "hole_barrier_eV": 0.42, "interface_energy_J_per_m2": 1.07, "rough_electron_barriers_at_the_semiconductors_upper_and_lower_faces_from_the_field_in_its_middle_eV": [0.89, 0.52], "k_mesh": [4, 2, 1], "largest_force_eV_per_angstrom": 0.194, "relaxation_settled": true, "thickest_mixed_layer_angstrom": 0.0, "contact_atoms": 115, "contact_atoms_over_3.6_angstrom_from_the_semiconductors": 87, "structure_from_the_learned_potential": {"lattice_angstrom": [[0.0, 6.662, 0.0], [-15.386, 0.0, 0.0], [-4.592, -3.309, 43.33]], "species": ["Mo", "Mo", "Mo", "Mo", "Mo", "P", "Mo", "P", "Mo", "Mo", "P", "Mo", "Mo", "P", "P", "Mo", "Mo", "Mo", "Mo", "Mo", "Mo", "Mo", "P", "P", "Mo", "P", "P", "P", "Mo", "Mo", "Si", "Si", "Si", "Si", "Si", "Si", "Si", "Si", "Si", "Si", "Si", "Si", "Si", "Si", "Si", "Si", "Si", "Si", "Si", "Si", "Si", "Si", "Si", "Si", "Si", "Si", "Si", "Si", "Si", "Si", "Si", "Si", "Si", "Si", "Si", "Si", "Si", "Si", "Si", "Si", "Si", "Si", "Si", "Si", "Si", "Si", "Si", "Si", "Si", "Si", "Si", "Si", "Si", "Si", "Si", "Si", "Si", "Si", "Si", "Si", "Si", "Si", "Si", "Si", "Si", "Si", "Si", "Si", "Si", "Si", "Si", "Si", "Si", "Si", "Si", "Si", "Si", "Si", "Si", "Si", "Si", "Si", "Si", "Si", "Si", "Si", "Si", "Si", "Si", "Si", "Si", "Si", "Si", "Si", "Si", "Si", "Si", "Si", "Si", "Si", "Si", "Si", "Si", "Si", "Si", "Si", "Si", "Si", "Si", "Si", "Si", "Si", "Si", "Si", "Si", "Si", "Si", "Si", "Si", "Si", "Si", "Si", "Si", "Si", "Si", "Si", "Si", "Si", "Si", "Si", "Si", "Si", "Si", "Si", "Si", "Si", "Si", "P", "P", "P", "P", "P", "Mo", "Mo", "Mo", "Mo", "Mo", "Mo", "Mo", "Mo", "Mo", "Mo", "P", "P", "P", "P", "P", "Mo", "Mo", "Mo", "Mo", "Mo", "Mo", "Mo", "Mo", "Mo", "Mo", "P", "P", "P", "P", "P", "Mo", "Mo", "Mo", "Mo", "Mo", "Mo", "Mo", "Mo", "Mo", "Mo", "P", "P", "P", "P", "P", "P", "P", "P", "P", "P", "Mo", "Mo", "Mo", "Mo", "Mo", "Mo", "Mo", "Mo", "Mo", "Mo", "P", "P", "P", "P", "P", "Mo", "Mo", "Mo", "Mo", "Mo", "Mo", "Mo", "Mo", "Mo", "Mo", "P", "P", "P", "P", "P"], "cartesian_positions_angstrom": [[-8.816, 5.707, -18.113], [-14.986, 5.673, -18.161], [-11.896, 5.673, -18.159], [-2.681, 5.704, -18.108], [-5.742, 5.668, -17.984], [-13.445, 3.971, -17.511], [-13.444, 1.494, -17.45], [-1.183, 3.971, -17.385], [-1.133, 1.481, -17.379], [-10.367, 1.48, -17.383], [-10.316, 3.971, -17.388], [-7.297, 1.485, -17.278], [-4.202, 1.483, -17.275], [-7.335, 3.971, -17.252], [-4.167, 3.968, -17.25], [-11.935, 3.354, -15.759], [-14.95, 3.352, -15.756], [-13.44, 5.843, -15.744], [-1.073, 5.852, -15.672], [-10.424, 5.85, -15.674], [-7.33, 5.782, -15.504], [-4.171, 5.778, -15.493], [-14.945, 1.029, -15.492], [-11.935, 1.03, -15.496], [-2.558, 3.261, -15.406], [-8.851, 0.939, -15.387], [-5.748, 0.921, -15.361], [-2.648, 0.938, -15.38], [-5.754, 3.267, -15.398], [-8.944, 3.26, -15.404], [-14.85, 5.012, -13.809], [-12.018, 5.017, -13.811], [-9.156, 5.101, -13.654], [-2.306, 5.093, -13.644], [-10.836, 2.924, -13.639], [-0.672, 2.93, -13.636], [-5.768, 5.154, -13.574], [-4.111, 3.207, -13.524], [-7.396, 3.178, -13.521], [-13.457, 5.412, -11.672], [-0.097, 2.2, -11.467], [-11.421, 2.196, -11.472], [-9.521, 5.491, -11.363], [-1.993, 5.495, -11.353], [-3.896, 2.315, -11.339], [-7.62, 2.305, -11.336], [-5.761, 5.528, -11.268], [-11.53, 6.598, -10.773], [-15.373, 6.603, -10.762], [-13.451, 3.25, -10.742], [-3.857, 0.048, -10.614], [-7.665, 0.043, -10.607], [-9.575, 3.306, -10.5], [-1.943, 3.309, -10.495], [-5.76, 3.355, -10.405], [-11.545, 6.648, -8.352], [-15.369, 6.648, -8.346], [-13.455, 3.307, -8.335], [-3.837, 0.029, -8.25], [-7.69, 0.027, -8.245], [-9.611, 3.325, -8.178], [-1.916, 3.326, -8.175], [-5.762, 3.344, -8.111], [-13.456, 1.095, -7.503], [-11.557, 4.441, -7.486], [-15.355, 4.44, -7.484], [-1.892, 1.093, -7.463], [-9.636, 1.092, -7.464], [-3.828, 4.47, -7.436], [-7.699, 4.467, -7.436], [-5.764, 1.107, -7.433], [-5.77, 1.11, -5.104], [-7.693, 4.442, -5.104], [-1.923, 1.11, -5.104], [-3.846, 4.442, -5.104], [-13.462, 1.11, -5.104], [0.0, 4.442, -5.104], [-9.616, 1.11, -5.104], [-11.539, 4.442, -5.104], [-3.846, 2.221, -4.318], [-5.77, 5.552, -4.318], [0.0, 2.221, -4.318], [-1.923, 5.552, -4.318], [-11.539, 2.221, -4.318], [-13.462, 5.552, -4.318], [-7.693, 2.221, -4.318], [-9.616, 5.552, -4.318], [-3.846, 2.221, -1.963], [-5.77, 5.552, -1.963], [0.0, 2.221, -1.963], [-1.923, 5.552, -1.963], [-11.539, 2.221, -1.963], [-13.462, 5.552, -1.963], [-7.693, 2.221, -1.963], [-9.616, 5.552, -1.963], [-1.923, 3.331, -1.178], [-3.846, 0.0, -1.178], [-13.462, 3.331, -1.178], [0.0, 6.662, -1.178], [-9.616, 3.331, -1.178], [-11.539, 6.662, -1.178], [-5.77, 3.331, -1.178], [-7.693, 6.662, -1.178], [-1.923, 3.331, 1.178], [-3.846, 6.662, 1.178], [-13.462, 3.331, 1.178], [0.0, 6.662, 1.178], [-9.616, 3.331, 1.178], [-11.539, 6.662, 1.178], [-5.77, 3.331, 1.178], [-7.693, 6.662, 1.178], [0.0, 4.442, 1.963], [-1.923, 1.11, 1.963], [-11.539, 4.442, 1.963], [-13.462, 1.11, 1.963], [-7.693, 4.442, 1.963], [-9.616, 1.11, 1.963], [-3.846, 4.442, 1.963], [-5.77, 1.11, 1.963], [0.0, 4.442, 4.318], [-1.923, 1.11, 4.318], [-11.539, 4.442, 4.318], [-13.462, 1.11, 4.318], [-7.693, 4.442, 4.318], [-9.616, 1.11, 4.318], [-3.846, 4.442, 4.318], [-5.77, 1.11, 4.318], [-13.462, 5.552, 5.104], [0.0, 2.221, 5.104], [-9.616, 5.552, 5.104], [-11.539, 2.221, 5.104], [-5.77, 5.552, 5.104], [-7.693, 2.221, 5.104], [-1.923, 5.552, 5.104], [-3.846, 2.221, 5.104], [-3.848, 2.221, 7.423], [-7.699, 2.222, 7.426], [-5.776, 5.522, 7.444], [-1.914, 5.537, 7.467], [-9.638, 5.54, 7.475], [-15.366, 2.242, 7.48], [-11.562, 2.235, 7.486], [-13.466, 5.545, 7.503], [-3.854, 0.006, 8.153], [-7.697, 0.007, 8.161], [-5.772, 3.289, 8.241], [-15.387, 0.026, 8.255], [-1.937, 3.299, 8.265], [-9.61, 3.301, 8.273], [-11.553, 0.023, 8.287], [-13.463, 3.338, 8.403], [-3.885, 0.047, 10.465], [-7.668, 0.048, 10.476], [-5.77, 3.193, 10.6], [-0.058, 0.074, 10.622], [-2.001, 3.215, 10.636], [-9.547, 3.219, 10.646], [-11.523, 0.076, 10.671], [-13.475, 3.324, 10.868], [-3.913, 4.487, 11.177], [-7.623, 4.486, 11.183], [-0.162, 4.491, 11.324], [-11.393, 4.482, 11.353], [-5.77, 0.984, 11.548], [-2.046, 1.007, 11.594], [-9.508, 1.011, 11.611], [-13.513, 1.044, 11.68], [-4.156, 5.172, 13.326], [-7.314, 5.172, 13.325], [-1.014, 5.178, 13.364], [-10.441, 5.173, 13.364], [-13.418, 5.246, 13.659], [-5.735, 0.237, 14.156], [-2.562, 0.249, 14.179], [-8.895, 0.251, 14.184], [-14.906, 0.332, 14.282], [-11.895, 0.306, 14.335], [-5.734, 3.911, 14.699], [-2.622, 3.924, 14.725], [-8.836, 3.93, 14.733], [-11.872, 3.9, 14.808], [-14.964, 3.896, 14.805], [-4.171, 1.954, 14.946], [-7.29, 1.956, 14.949], [-1.114, 1.982, 15.041], [-10.33, 1.994, 15.051], [-13.409, 2.023, 15.108], [-13.418, 5.875, 16.393], [-10.338, 5.875, 16.456], [-4.196, 5.869, 16.419], [-7.26, 5.871, 16.426], [-1.119, 5.874, 16.456], [-5.73, 1.618, 16.813], [-2.664, 1.624, 16.854], [-8.79, 1.627, 16.865], [-14.965, 1.63, 16.92], [-11.864, 1.634, 16.932], [-5.735, 4.069, 17.014], [-2.653, 4.075, 17.042], [-8.807, 4.08, 17.054], [-11.88, 4.094, 17.113], [-14.948, 4.091, 17.106], [-5.735, 5.982, 18.838], [-8.796, 5.981, 18.878], [-11.873, 5.978, 18.904], [-14.954, 5.981, 18.889], [-2.662, 5.985, 18.85], [-4.204, 3.506, 18.829], [-7.267, 3.5, 18.839], [-10.328, 3.495, 18.883], [-13.409, 3.492, 18.9], [-1.12, 3.503, 18.866], [-4.208, 1.099, 18.813], [-7.264, 1.098, 18.821], [-10.326, 1.09, 18.855], [-13.408, 1.085, 18.858], [-1.12, 1.091, 18.844], [-5.746, 4.057, 20.652], [-8.796, 4.052, 20.687], [-11.859, 4.046, 20.703], [-14.952, 4.047, 20.676], [-2.669, 4.055, 20.647], [-5.748, 1.61, 20.817], [-8.81, 1.604, 20.85], [-11.862, 1.599, 20.861], [-14.94, 1.605, 20.835], [-2.657, 1.614, 20.806], [-4.207, 5.818, 21.285], [-7.279, 5.825, 21.324], [-10.33, 5.822, 21.341], [-13.393, 5.812, 21.327], [-1.1, 5.811, 21.282], [-4.205, 1.874, 22.63], [-7.282, 1.869, 22.669], [-10.334, 1.867, 22.701], [-13.398, 1.866, 22.673], [-1.107, 1.873, 22.634], [-5.759, 3.814, 23.01], [-8.823, 3.814, 23.057], [-11.855, 3.808, 23.067], [-14.929, 3.807, 23.025], [-2.654, 3.812, 22.994], [-5.749, 0.192, 23.536], [-8.814, 0.205, 23.617], [-11.861, 0.207, 23.617], [-14.935, 0.192, 23.535], [-2.652, 0.178, 23.472], [-4.209, 5.126, 24.135], [-7.288, 5.124, 24.218], [-10.339, 5.128, 24.273], [-13.394, 5.128, 24.214], [-1.095, 5.128, 24.133]]}, "structure_relaxed_in_r2scan": {"lattice_angstrom": [[0.0, 6.662, 0.0], [-15.386, 0.0, 0.0], [-4.591, -3.426, 43.275]], "species": ["Mo", "Mo", "Mo", "Mo", "Mo", "P", "Mo", "P", "Mo", "Mo", "P", "Mo", "Mo", "P", "P", "Mo", "Mo", "Mo", "Mo", "Mo", "Mo", "Mo", "P", "P", "Mo", "P", "P", "P", "Mo", "Mo", "Si", "Si", "Si", "Si", "Si", "Si", "Si", "Si", "Si", "Si", "Si", "Si", "Si", "Si", "Si", "Si", "Si", "Si", "Si", "Si", "Si", "Si", "Si", "Si", "Si", "Si", "Si", "Si", "Si", "Si", "Si", "Si", "Si", "Si", "Si", "Si", "Si", "Si", "Si", "Si", "Si", "Si", "Si", "Si", "Si", "Si", "Si", "Si", "Si", "Si", "Si", "Si", "Si", "Si", "Si", "Si", "Si", "Si", "Si", "Si", "Si", "Si", "Si", "Si", "Si", "Si", "Si", "Si", "Si", "Si", "Si", "Si", "Si", "Si", "Si", "Si", "Si", "Si", "Si", "Si", "Si", "Si", "Si", "Si", "Si", "Si", "Si", "Si", "Si", "Si", "Si", "Si", "Si", "Si", "Si", "Si", "Si", "Si", "Si", "Si", "Si", "Si", "Si", "Si", "Si", "Si", "Si", "Si", "Si", "Si", "Si", "Si", "Si", "Si", "Si", "Si", "Si", "Si", "Si", "Si", "Si", "Si", "Si", "Si", "Si", "Si", "Si", "Si", "Si", "Si", "Si", "Si", "Si", "Si", "Si", "Si", "Si", "P", "P", "P", "P", "P", "Mo", "Mo", "Mo", "Mo", "Mo", "Mo", "Mo", "Mo", "Mo", "Mo", "P", "P", "P", "P", "P", "Mo", "Mo", "Mo", "Mo", "Mo", "Mo", "Mo", "Mo", "Mo", "Mo", "P", "P", "P", "P", "P", "Mo", "Mo", "Mo", "Mo", "Mo", "Mo", "Mo", "Mo", "Mo", "Mo", "P", "P", "P", "P", "P", "P", "P", "P", "P", "P", "Mo", "Mo", "Mo", "Mo", "Mo", "Mo", "Mo", "Mo", "Mo", "Mo", "P", "P", "P", "P", "P", "Mo", "Mo", "Mo", "Mo", "Mo", "Mo", "Mo", "Mo", "Mo", "Mo", "P", "P", "P", "P", "P"], "cartesian_positions_angstrom": [[-8.815, 5.702, -18.088], [-14.993, 5.694, -18.149], [-11.898, 5.692, -18.151], [-2.688, 5.698, -18.073], [-5.752, 5.663, -17.892], [-13.446, 3.987, -17.529], [-13.446, 1.43, -17.45], [-1.176, 3.956, -17.381], [-1.126, 1.428, -17.373], [-10.381, 1.428, -17.377], [-10.318, 3.956, -17.384], [-7.295, 1.434, -17.273], [-4.207, 1.432, -17.271], [-7.361, 3.948, -17.251], [-4.154, 3.948, -17.249], [-11.95, 3.37, -15.798], [-14.936, 3.37, -15.786], [-13.442, 5.843, -15.68], [-1.052, 5.857, -15.656], [-10.448, 5.855, -15.663], [-7.357, 5.751, -15.452], [-4.153, 5.749, -15.444], [-14.913, 1.026, -15.41], [-11.97, 1.025, -15.414], [-2.559, 3.261, -15.439], [-8.85, 0.928, -15.349], [-5.753, 0.892, -15.345], [-2.657, 0.929, -15.344], [-5.756, 3.253, -15.424], [-8.949, 3.256, -15.436], [-14.89, 4.963, -13.766], [-11.994, 4.955, -13.775], [-9.339, 5.058, -13.61], [-2.16, 5.057, -13.604], [-10.845, 2.841, -13.672], [-0.674, 2.853, -13.666], [-5.766, 5.18, -13.56], [-4.129, 3.179, -13.556], [-7.384, 3.172, -13.551], [-13.468, 5.434, -11.724], [-0.111, 2.203, -11.455], [-11.423, 2.205, -11.461], [-9.541, 5.512, -11.333], [-1.991, 5.514, -11.326], [-3.903, 2.331, -11.344], [-7.626, 2.327, -11.342], [-5.766, 5.533, -11.264], [-11.555, 6.609, -10.757], [-15.368, 6.61, -10.741], [-13.46, 3.275, -10.756], [-3.867, 0.062, -10.623], [-7.668, 0.059, -10.62], [-9.581, 3.322, -10.493], [-1.951, 3.324, -10.489], [-5.765, 3.365, -10.396], [-11.551, 6.66, -8.342], [-15.373, 6.662, -8.333], [-13.46, 3.318, -8.347], [-3.844, 0.04, -8.252], [-7.692, 0.039, -8.251], [-9.615, 3.328, -8.173], [-1.921, 3.328, -8.17], [-5.767, 3.348, -8.102], [-13.461, 1.108, -7.501], [-11.562, 4.449, -7.487], [-15.359, 4.448, -7.485], [-1.9, 1.094, -7.459], [-9.639, 1.093, -7.462], [-3.832, 4.476, -7.437], [-7.704, 4.475, -7.438], [-5.768, 1.109, -7.431], [-5.77, 1.11, -5.104], [-7.693, 4.442, -5.104], [-1.923, 1.11, -5.104], [-3.846, 4.442, -5.104], [-13.462, 1.11, -5.104], [0.0, 4.442, -5.104], [-9.616, 1.11, -5.104], [-11.539, 4.442, -5.104], [-3.846, 2.221, -4.318], [-5.77, 5.552, -4.318], [0.0, 2.221, -4.318], [-1.923, 5.552, -4.318], [-11.539, 2.221, -4.318], [-13.462, 5.552, -4.318], [-7.693, 2.221, -4.318], [-9.616, 5.552, -4.318], [-3.846, 2.221, -1.963], [-5.77, 5.552, -1.963], [0.0, 2.221, -1.963], [-1.923, 5.552, -1.963], [-11.539, 2.221, -1.963], [-13.462, 5.552, -1.963], [-7.693, 2.221, -1.963], [-9.616, 5.552, -1.963], [-1.923, 3.331, -1.178], [-3.846, 0.0, -1.178], [-13.462, 3.331, -1.178], [0.0, 6.662, -1.178], [-9.616, 3.331, -1.178], [-11.539, 6.662, -1.178], [-5.77, 3.331, -1.178], [-7.693, 6.662, -1.178], [-1.923, 3.331, 1.178], [-3.846, 6.662, 1.178], [-13.462, 3.331, 1.178], [0.0, 6.662, 1.178], [-9.616, 3.331, 1.178], [-11.539, 6.662, 1.178], [-5.77, 3.331, 1.178], [-7.693, 6.662, 1.178], [0.0, 4.442, 1.963], [-1.923, 1.11, 1.963], [-11.539, 4.442, 1.963], [-13.462, 1.11, 1.963], [-7.693, 4.442, 1.963], [-9.616, 1.11, 1.963], [-3.846, 4.442, 1.963], [-5.77, 1.11, 1.963], [0.0, 4.442, 4.318], [-1.923, 1.11, 4.318], [-11.539, 4.442, 4.318], [-13.462, 1.11, 4.318], [-7.693, 4.442, 4.318], [-9.616, 1.11, 4.318], [-3.846, 4.442, 4.318], [-5.77, 1.11, 4.318], [-13.462, 5.552, 5.104], [0.0, 2.221, 5.104], [-9.616, 5.552, 5.104], [-11.539, 2.221, 5.104], [-5.77, 5.552, 5.104], [-7.693, 2.221, 5.104], [-1.923, 5.552, 5.104], [-3.846, 2.221, 5.104], [-3.843, 2.242, 7.419], [-7.695, 2.242, 7.422], [-5.771, 5.54, 7.444], [-1.909, 5.557, 7.472], [-9.636, 5.56, 7.48], [-15.364, 2.258, 7.482], [-11.558, 2.258, 7.488], [-13.46, 5.572, 7.509], [-3.85, 0.028, 8.148], [-7.691, 0.028, 8.153], [-5.768, 3.305, 8.225], [-15.384, 0.046, 8.267], [-1.933, 3.316, 8.256], [-9.603, 3.318, 8.262], [-11.545, 0.05, 8.293], [-13.462, 3.362, 8.394], [-3.885, 0.075, 10.458], [-7.649, 0.076, 10.465], [-5.761, 3.205, 10.587], [-0.052, 0.107, 10.635], [-1.999, 3.226, 10.629], [-9.528, 3.23, 10.638], [-11.509, 0.113, 10.677], [-13.462, 3.342, 10.872], [-3.908, 4.504, 11.141], [-7.61, 4.504, 11.146], [-0.16, 4.513, 11.302], [-11.37, 4.51, 11.327], [-5.763, 1.006, 11.548], [-2.049, 1.025, 11.595], [-9.485, 1.03, 11.603], [-13.497, 1.073, 11.699], [-4.158, 5.169, 13.291], [-7.304, 5.168, 13.29], [-1.036, 5.166, 13.334], [-10.416, 5.166, 13.34], [-13.419, 5.251, 13.706], [-5.735, 0.231, 14.114], [-2.552, 0.234, 14.138], [-8.907, 0.239, 14.143], [-14.904, 0.342, 14.234], [-11.912, 0.33, 14.259], [-5.73, 3.907, 14.664], [-2.64, 3.928, 14.7], [-8.815, 3.928, 14.705], [-11.847, 3.879, 14.777], [-14.991, 3.882, 14.783], [-4.174, 1.968, 14.89], [-7.284, 1.97, 14.893], [-1.132, 1.994, 14.972], [-10.315, 2.0, 14.976], [-13.418, 2.031, 15.066], [-13.416, 5.845, 16.285], [-10.329, 5.803, 16.386], [-4.192, 5.789, 16.35], [-7.266, 5.794, 16.349], [-1.128, 5.793, 16.395], [-5.731, 1.544, 16.778], [-2.666, 1.547, 16.808], [-8.79, 1.556, 16.816], [-14.976, 1.568, 16.865], [-11.855, 1.575, 16.869], [-5.737, 4.018, 16.976], [-2.657, 4.018, 17.018], [-8.803, 4.027, 17.023], [-11.889, 4.053, 17.072], [-14.934, 4.05, 17.073], [-5.739, 5.981, 18.785], [-8.798, 5.978, 18.804], [-11.857, 5.968, 18.833], [-14.962, 5.971, 18.827], [-2.665, 5.981, 18.788], [-4.208, 3.461, 18.802], [-7.268, 3.458, 18.812], [-10.328, 3.452, 18.849], [-13.406, 3.435, 18.867], [-1.118, 3.458, 18.832], [-4.209, 1.073, 18.784], [-7.27, 1.073, 18.791], [-10.331, 1.068, 18.816], [-13.405, 1.053, 18.816], [-1.115, 1.065, 18.807], [-5.743, 4.012, 20.612], [-8.8, 4.0, 20.642], [-11.859, 3.989, 20.656], [-14.953, 3.994, 20.629], [-2.664, 4.01, 20.596], [-5.753, 1.552, 20.781], [-8.809, 1.538, 20.816], [-11.862, 1.527, 20.828], [-14.939, 1.537, 20.802], [-2.659, 1.553, 20.765], [-4.211, 5.761, 21.207], [-7.284, 5.754, 21.244], [-10.339, 5.752, 21.268], [-13.397, 5.743, 21.239], [-1.096, 5.754, 21.21], [-4.205, 1.826, 22.607], [-7.284, 1.821, 22.66], [-10.339, 1.816, 22.691], [-13.399, 1.815, 22.663], [-1.104, 1.821, 22.609], [-5.757, 3.773, 22.975], [-8.818, 3.773, 23.019], [-11.861, 3.771, 23.026], [-14.933, 3.769, 22.985], [-2.656, 3.765, 22.948], [-5.751, 0.116, 23.486], [-8.815, 0.13, 23.572], [-11.866, 0.124, 23.572], [-14.937, 0.109, 23.487], [-2.654, 0.104, 23.425], [-4.204, 5.07, 24.107], [-7.281, 5.064, 24.186], [-10.34, 5.068, 24.228], [-13.404, 5.064, 24.186], [-1.102, 5.07, 24.105]]}}, {"contact_face": "(001)", "contact_strains_percent": [1.9, -3.9], "area_angstrom2": 102.5, "formula": "Mo70P45Si121", "electron_barrier_eV": 0.66, "hole_barrier_eV": 0.46, "interface_energy_J_per_m2": 1.09, "rough_electron_barriers_at_the_semiconductors_upper_and_lower_faces_from_the_field_in_its_middle_eV": [0.89, 0.44], "k_mesh": [4, 2, 1], "largest_force_eV_per_angstrom": 0.149, "relaxation_settled": true, "thickest_mixed_layer_angstrom": 0.0, "contact_atoms": 115, "contact_atoms_over_3.6_angstrom_from_the_semiconductors": 87, "structure_from_the_learned_potential": {"lattice_angstrom": [[0.0, 6.662, 0.0], [-15.386, 0.0, 0.0], [-2.428, -3.328, 40.189]], "species": ["Mo", "Mo", "Mo", "Mo", "Mo", "P", "Mo", "P", "Mo", "P", "Mo", "Mo", "Mo", "P", "P", "Mo", "Mo", "Mo", "Mo", "Mo", "Mo", "Mo", "P", "P", "Mo", "P", "Mo", "P", "P", "Mo", "Si", "Si", "Si", "Si", "Si", "Si", "Si", "Si", "Si", "Si", "Si", "Si", "Si", "Si", "Si", "Si", "Si", "Si", "Si", "Si", "Si", "Si", "Si", "Si", "Si", "Si", "Si", "Si", "Si", "Si", "Si", "Si", "Si", "Si", "Si", "Si", "Si", "Si", "Si", "Si", "Si", "Si", "Si", "Si", "Si", "Si", "Si", "Si", "Si", "Si", "Si", "Si", "Si", "Si", "Si", "Si", "Si", "Si", "Si", "Si", "Si", "Si", "Si", "Si", "Si", "Si", "Si", "Si", "Si", "Si", "Si", "Si", "Si", "Si", "Si", "Si", "Si", "Si", "Si", "Si", "Si", "Si", "Si", "Si", "Si", "Si", "Si", "Si", "Si", "Si", "Si", "Si", "Si", "Si", "Si", "Si", "Si", "Si", "Si", "Si", "Si", "Si", "Si", "Si", "Si", "Si", "Si", "Si", "Si", "Si", "Si", "Si", "Si", "Si", "Si", "Si", "Si", "Si", "Si", "Si", "Si", "P", "P", "P", "P", "P", "Mo", "Mo", "Mo", "Mo", "Mo", "Mo", "Mo", "Mo", "Mo", "Mo", "P", "P", "P", "P", "P", "Mo", "Mo", "Mo", "Mo", "Mo", "Mo", "Mo", "Mo", "Mo", "Mo", "P", "P", "P", "P", "P", "Mo", "Mo", "Mo", "Mo", "Mo", "Mo", "Mo", "Mo", "Mo", "Mo", "P", "P", "P", "P", "P", "P", "P", "P", "P", "P", "Mo", "Mo", "Mo", "Mo", "Mo", "Mo", "Mo", "Mo", "Mo", "Mo", "P", "P", "P", "P", "P", "Mo", "Mo", "Mo", "Mo", "Mo", "Mo", "Mo", "Mo", "Mo", "Mo", "P", "P", "P", "P", "P"], "cartesian_positions_angstrom": [[-7.937, 3.151, -15.048], [-4.854, 3.106, -15.025], [-11.038, 3.149, -15.018], [-14.104, 3.133, -14.948], [-1.811, 3.154, -14.877], [-9.492, 4.849, -14.382], [-9.491, 0.662, -14.32], [-6.344, 4.845, -14.279], [-6.41, 0.674, -14.268], [-12.596, 4.857, -14.238], [-12.565, 0.682, -14.238], [-3.35, 0.677, -14.158], [-0.257, 0.681, -14.146], [-3.4, 4.847, -14.124], [-0.238, 4.853, -14.116], [-7.969, 5.471, -12.656], [-10.983, 5.465, -12.591], [-9.473, 2.979, -12.621], [-6.455, 2.98, -12.587], [-12.496, 2.979, -12.485], [-3.392, 3.056, -12.375], [-0.228, 3.045, -12.369], [-7.97, 1.132, -12.384], [-10.992, 1.132, -12.348], [-5.006, 5.579, -12.27], [-4.899, 1.231, -12.27], [-14.004, 5.561, -12.277], [-1.813, 1.258, -12.241], [-14.079, 1.225, -12.255], [-1.822, 5.579, -12.257], [-8.034, 3.807, -10.731], [-10.79, 3.778, -10.633], [-5.242, 3.746, -10.535], [-6.93, 5.944, -10.518], [-13.877, 3.737, -10.508], [-12.132, 5.847, -10.505], [-1.817, 3.717, -10.469], [-0.179, 5.772, -10.426], [-3.471, 5.786, -10.421], [-9.695, 3.419, -8.42], [-7.584, 0.004, -8.35], [-11.616, 6.644, -8.332], [-0.016, 6.614, -8.244], [-5.702, 3.375, -8.245], [-3.768, 6.614, -8.244], [-13.523, 3.367, -8.211], [-1.91, 3.341, -8.166], [-9.612, 1.139, -7.654], [-7.707, 4.452, -7.503], [-5.706, 1.121, -7.508], [-13.486, 1.117, -7.498], [-1.896, 1.097, -7.469], [-11.574, 4.462, -7.432], [-3.818, 4.441, -7.388], [-0.017, 4.445, -7.38], [-5.77, 1.11, -5.104], [-7.693, 4.442, -5.104], [-1.923, 1.11, -5.104], [-3.846, 4.442, -5.104], [-13.462, 1.11, -5.104], [0.0, 4.442, -5.104], [-9.616, 1.11, -5.104], [-11.539, 4.442, -5.104], [-3.846, 2.221, -4.318], [-5.77, 5.552, -4.318], [0.0, 2.221, -4.318], [-1.923, 5.552, -4.318], [-11.539, 2.221, -4.318], [-13.462, 5.552, -4.318], [-7.693, 2.221, -4.318], [-9.616, 5.552, -4.318], [-3.846, 2.221, -1.963], [-5.77, 5.552, -1.963], [0.0, 2.221, -1.963], [-1.923, 5.552, -1.963], [-11.539, 2.221, -1.963], [-13.462, 5.552, -1.963], [-7.693, 2.221, -1.963], [-9.616, 5.552, -1.963], [-1.923, 3.331, -1.178], [-3.846, 0.0, -1.178], [-13.462, 3.331, -1.178], [0.0, 6.662, -1.178], [-9.616, 3.331, -1.178], [-11.539, 6.662, -1.178], [-5.77, 3.331, -1.178], [-7.693, 6.662, -1.178], [-1.923, 3.331, 1.178], [-3.846, 6.662, 1.178], [-13.462, 3.331, 1.178], [0.0, 6.662, 1.178], [-9.616, 3.331, 1.178], [-11.539, 6.662, 1.178], [-5.77, 3.331, 1.178], [-7.693, 6.662, 1.178], [0.0, 4.442, 1.963], [-1.923, 1.11, 1.963], [-11.539, 4.442, 1.963], [-13.462, 1.11, 1.963], [-7.693, 4.442, 1.963], [-9.616, 1.11, 1.963], [-3.846, 4.442, 1.963], [-5.77, 1.11, 1.963], [0.0, 4.442, 4.318], [-1.923, 1.11, 4.318], [-11.539, 4.442, 4.318], [-13.462, 1.11, 4.318], [-7.693, 4.442, 4.318], [-9.616, 1.11, 4.318], [-3.846, 4.442, 4.318], [-5.77, 1.11, 4.318], [-13.462, 5.552, 5.104], [0.0, 2.221, 5.104], [-9.616, 5.552, 5.104], [-11.539, 2.221, 5.104], [-5.77, 5.552, 5.104], [-7.693, 2.221, 5.104], [-1.923, 5.552, 5.104], [-3.846, 2.221, 5.104], [-7.704, 2.179, 7.416], [-3.847, 2.179, 7.415], [-5.776, 5.562, 7.455], [-1.919, 5.58, 7.481], [-15.363, 2.208, 7.474], [-11.57, 2.209, 7.475], [-9.632, 5.581, 7.484], [-13.466, 5.579, 7.528], [-5.776, 3.304, 8.087], [-1.934, 3.319, 8.12], [-9.616, 3.32, 8.125], [-3.86, 6.655, 8.304], [-7.692, 6.656, 8.307], [-13.467, 3.35, 8.317], [-15.393, 0.018, 8.388], [-11.543, 0.022, 8.396], [-5.776, 3.237, 10.377], [-2.006, 3.263, 10.423], [-9.549, 3.266, 10.429], [-3.9, 0.052, 10.689], [-7.658, 0.053, 10.694], [-13.472, 3.347, 10.729], [-0.082, 0.085, 10.834], [-11.483, 0.088, 10.848], [-3.919, 4.399, 11.159], [-7.633, 4.399, 11.162], [-0.166, 4.414, 11.3], [-11.392, 4.415, 11.309], [-5.777, 1.191, 11.581], [-2.061, 1.208, 11.629], [-9.497, 1.211, 11.637], [-13.486, 1.176, 11.723], [-7.365, 3.644, 13.29], [-4.177, 3.645, 13.288], [-1.01, 3.658, 13.343], [-10.53, 3.657, 13.346], [-13.461, 3.612, 13.607], [-5.768, 1.933, 14.152], [-2.592, 1.931, 14.178], [-8.944, 1.93, 14.184], [-14.948, 1.861, 14.294], [-11.967, 1.868, 14.312], [-5.769, 4.902, 14.657], [-2.645, 4.894, 14.697], [-8.892, 4.894, 14.698], [-11.933, 4.933, 14.815], [-14.992, 4.932, 14.814], [-4.204, 0.202, 14.913], [-7.331, 0.202, 14.915], [-1.151, 0.178, 15.02], [-10.386, 0.176, 15.026], [-13.462, 0.152, 15.114], [-13.464, 2.967, 16.41], [-10.372, 2.975, 16.456], [-4.233, 2.976, 16.407], [-1.164, 2.97, 16.452], [-7.295, 2.978, 16.411], [-5.767, 0.558, 16.779], [-2.707, 0.552, 16.831], [-8.83, 0.552, 16.832], [-15.021, 0.545, 16.918], [-11.91, 0.545, 16.921], [-5.76, 4.775, 16.984], [-2.693, 4.766, 17.024], [-8.836, 4.77, 17.024], [-15.004, 4.75, 17.112], [-11.928, 4.752, 17.112], [-2.712, 2.86, 18.855], [-15.02, 2.86, 18.889], [-11.921, 2.858, 18.881], [-8.824, 2.856, 18.843], [-5.763, 2.858, 18.824], [-4.237, 5.345, 18.814], [-1.185, 5.346, 18.866], [-13.472, 5.349, 18.895], [-10.357, 5.339, 18.857], [-7.284, 5.342, 18.809], [-4.241, 1.079, 18.794], [-1.188, 1.088, 18.838], [-13.474, 1.097, 18.847], [-10.358, 1.09, 18.833], [-7.282, 1.079, 18.793], [-2.725, 4.791, 20.673], [-15.035, 4.8, 20.674], [-11.909, 4.798, 20.657], [-8.799, 4.789, 20.641], [-5.752, 4.783, 20.648], [-2.71, 0.577, 20.832], [-15.028, 0.578, 20.826], [-11.918, 0.572, 20.805], [-8.812, 0.569, 20.801], [-5.749, 0.571, 20.813], [-4.23, 3.014, 21.321], [-1.182, 3.03, 21.306], [-13.475, 3.043, 21.272], [-10.357, 3.036, 21.263], [-7.271, 3.019, 21.296], [-4.235, 0.319, 22.681], [-1.181, 0.321, 22.664], [-13.474, 0.317, 22.627], [-10.359, 0.316, 22.615], [-7.273, 0.318, 22.643], [-2.71, 5.036, 23.043], [-15.034, 5.045, 23.023], [-11.922, 5.044, 22.995], [-8.808, 5.034, 22.991], [-5.737, 5.022, 23.019], [-2.704, 1.979, 23.612], [-15.025, 1.991, 23.538], [-11.92, 2.008, 23.461], [-8.812, 2.0, 23.51], [-5.745, 1.988, 23.596], [-4.226, 3.726, 24.258], [-1.178, 3.722, 24.216], [-13.48, 3.719, 24.128], [-10.362, 3.722, 24.116], [-7.274, 3.727, 24.188]]}, "structure_relaxed_in_r2scan": {"lattice_angstrom": [[0.0, 6.662, 0.0], [-15.386, 0.0, 0.0], [-2.463, -3.208, 40.18]], "species": ["Mo", "Mo", "Mo", "Mo", "Mo", "P", "Mo", "P", "Mo", "P", "Mo", "Mo", "Mo", "P", "P", "Mo", "Mo", "Mo", "Mo", "Mo", "Mo", "Mo", "P", "P", "Mo", "P", "Mo", "P", "P", "Mo", "Si", "Si", "Si", "Si", "Si", "Si", "Si", "Si", "Si", "Si", "Si", "Si", "Si", "Si", "Si", "Si", "Si", "Si", "Si", "Si", "Si", "Si", "Si", "Si", "Si", "Si", "Si", "Si", "Si", "Si", "Si", "Si", "Si", "Si", "Si", "Si", "Si", "Si", "Si", "Si", "Si", "Si", "Si", "Si", "Si", "Si", "Si", "Si", "Si", "Si", "Si", "Si", "Si", "Si", "Si", "Si", "Si", "Si", "Si", "Si", "Si", "Si", "Si", "Si", "Si", "Si", "Si", "Si", "Si", "Si", "Si", "Si", "Si", "Si", "Si", "Si", "Si", "Si", "Si", "Si", "Si", "Si", "Si", "Si", "Si", "Si", "Si", "Si", "Si", "Si", "Si", "Si", "Si", "Si", "Si", "Si", "Si", "Si", "Si", "Si", "Si", "Si", "Si", "Si", "Si", "Si", "Si", "Si", "Si", "Si", "Si", "Si", "Si", "Si", "Si", "Si", "Si", "Si", "Si", "Si", "Si", "P", "P", "P", "P", "P", "Mo", "Mo", "Mo", "Mo", "Mo", "Mo", "Mo", "Mo", "Mo", "Mo", "P", "P", "P", "P", "P", "Mo", "Mo", "Mo", "Mo", "Mo", "Mo", "Mo", "Mo", "Mo", "Mo", "P", "P", "P", "P", "P", "Mo", "Mo", "Mo", "Mo", "Mo", "Mo", "Mo", "Mo", "Mo", "Mo", "P", "P", "P", "P", "P", "P", "P", "P", "P", "P", "Mo", "Mo", "Mo", "Mo", "Mo", "Mo", "Mo", "Mo", "Mo", "Mo", "P", "P", "P", "P", "P", "Mo", "Mo", "Mo", "Mo", "Mo", "Mo", "Mo", "Mo", "Mo", "Mo", "P", "P", "P", "P", "P"], "cartesian_positions_angstrom": [[-7.892, 3.118, -15.086], [-4.818, 3.052, -15.079], [-11.008, 3.108, -15.058], [-14.082, 3.133, -14.921], [-1.779, 3.145, -14.792], [-9.463, 4.811, -14.445], [-9.453, 0.72, -14.356], [-6.254, 4.83, -14.311], [-6.397, 0.72, -14.307], [-12.531, 4.856, -14.254], [-12.529, 0.715, -14.255], [-3.316, 0.707, -14.191], [-0.229, 0.726, -14.167], [-3.45, 4.843, -14.148], [-0.212, 4.868, -14.127], [-7.937, 5.456, -12.778], [-10.909, 5.443, -12.641], [-9.432, 2.963, -12.612], [-6.437, 2.977, -12.627], [-12.421, 2.954, -12.515], [-3.404, 3.076, -12.371], [-0.194, 3.082, -12.316], [-7.954, 1.135, -12.318], [-10.904, 1.113, -12.313], [-4.993, 5.588, -12.294], [-4.869, 1.241, -12.265], [-13.986, 5.535, -12.327], [-1.788, 1.289, -12.271], [-14.062, 1.227, -12.258], [-1.808, 5.59, -12.304], [-8.009, 3.892, -10.789], [-10.768, 3.779, -10.622], [-5.432, 3.755, -10.519], [-6.966, 6.024, -10.586], [-13.498, 3.762, -10.464], [-12.097, 5.861, -10.526], [-1.881, 3.658, -10.476], [-0.184, 5.826, -10.503], [-3.426, 5.789, -10.45], [-9.753, 3.409, -8.415], [-7.612, -0.002, -8.365], [-11.62, 6.635, -8.326], [-0.023, 6.602, -8.274], [-5.728, 3.363, -8.23], [-3.776, 6.602, -8.257], [-13.519, 3.354, -8.18], [-1.927, 3.339, -8.18], [-9.63, 1.131, -7.643], [-7.737, 4.442, -7.509], [-5.721, 1.101, -7.512], [-13.495, 1.095, -7.499], [-1.903, 1.087, -7.48], [-11.59, 4.459, -7.396], [-3.835, 4.429, -7.382], [-0.031, 4.433, -7.387], [-5.77, 1.11, -5.104], [-7.693, 4.442, -5.104], [-1.923, 1.11, -5.104], [-3.846, 4.442, -5.104], [-13.462, 1.11, -5.104], [0.0, 4.442, -5.104], [-9.616, 1.11, -5.104], [-11.539, 4.442, -5.104], [-3.846, 2.221, -4.318], [-5.77, 5.552, -4.318], [0.0, 2.221, -4.318], [-1.923, 5.552, -4.318], [-11.539, 2.221, -4.318], [-13.462, 5.552, -4.318], [-7.693, 2.221, -4.318], [-9.616, 5.552, -4.318], [-3.846, 2.221, -1.963], [-5.77, 5.552, -1.963], [0.0, 2.221, -1.963], [-1.923, 5.552, -1.963], [-11.539, 2.221, -1.963], [-13.462, 5.552, -1.963], [-7.693, 2.221, -1.963], [-9.616, 5.552, -1.963], [-1.923, 3.331, -1.178], [-3.846, 0.0, -1.178], [-13.462, 3.331, -1.178], [0.0, 6.662, -1.178], [-9.616, 3.331, -1.178], [-11.539, 6.662, -1.178], [-5.77, 3.331, -1.178], [-7.693, 6.662, -1.178], [-1.923, 3.331, 1.178], [-3.846, 6.662, 1.178], [-13.462, 3.331, 1.178], [0.0, 6.662, 1.178], [-9.616, 3.331, 1.178], [-11.539, 6.662, 1.178], [-5.77, 3.331, 1.178], [-7.693, 6.662, 1.178], [0.0, 4.442, 1.963], [-1.923, 1.11, 1.963], [-11.539, 4.442, 1.963], [-13.462, 1.11, 1.963], [-7.693, 4.442, 1.963], [-9.616, 1.11, 1.963], [-3.846, 4.442, 1.963], [-5.77, 1.11, 1.963], [0.0, 4.442, 4.318], [-1.923, 1.11, 4.318], [-11.539, 4.442, 4.318], [-13.462, 1.11, 4.318], [-7.693, 4.442, 4.318], [-9.616, 1.11, 4.318], [-3.846, 4.442, 4.318], [-5.77, 1.11, 4.318], [-13.462, 5.552, 5.104], [0.0, 2.221, 5.104], [-9.616, 5.552, 5.104], [-11.539, 2.221, 5.104], [-5.77, 5.552, 5.104], [-7.693, 2.221, 5.104], [-1.923, 5.552, 5.104], [-3.846, 2.221, 5.104], [-7.694, 2.163, 7.41], [-3.846, 2.162, 7.409], [-5.77, 5.555, 7.454], [-1.914, 5.568, 7.485], [-15.356, 2.194, 7.475], [-11.568, 2.195, 7.476], [-9.625, 5.569, 7.486], [-13.462, 5.561, 7.538], [-5.77, 3.293, 8.071], [-1.933, 3.3, 8.103], [-9.606, 3.3, 8.104], [-3.855, 6.639, 8.299], [-7.684, 6.639, 8.3], [-13.462, 3.33, 8.323], [-15.391, 0.002, 8.392], [-11.533, 0.003, 8.395], [-5.769, 3.202, 10.359], [-2.018, 3.215, 10.402], [-9.522, 3.216, 10.403], [-3.901, 0.026, 10.684], [-7.639, 0.026, 10.686], [-13.463, 3.315, 10.762], [-0.082, 0.053, 10.847], [-11.46, 0.054, 10.851], [-3.92, 4.373, 11.126], [-7.618, 4.373, 11.128], [-0.185, 4.372, 11.269], [-11.355, 4.372, 11.272], [-5.769, 1.158, 11.582], [-2.071, 1.169, 11.63], [-9.468, 1.17, 11.632], [-13.466, 1.117, 11.698], [-7.367, 3.649, 13.26], [-4.168, 3.65, 13.26], [-1.007, 3.658, 13.327], [-10.528, 3.658, 13.329], [-13.463, 3.671, 13.454], [-5.767, 1.944, 14.122], [-2.583, 1.943, 14.161], [-8.952, 1.943, 14.163], [-14.91, 1.929, 14.321], [-12.011, 1.935, 14.33], [-5.766, 4.899, 14.628], [-2.652, 4.89, 14.678], [-8.883, 4.888, 14.678], [-11.939, 4.908, 14.812], [-14.986, 4.909, 14.813], [-4.204, 0.187, 14.852], [-7.329, 0.187, 14.854], [-1.132, 0.173, 14.934], [-10.406, 0.172, 14.935], [-13.462, 0.144, 15.074], [-13.463, 3.018, 16.457], [-10.38, 3.051, 16.414], [-4.225, 3.032, 16.348], [-1.163, 3.042, 16.408], [-7.306, 3.036, 16.353], [-5.763, 0.615, 16.748], [-2.702, 0.614, 16.792], [-8.831, 0.62, 16.787], [-15.026, 0.617, 16.883], [-11.902, 0.62, 16.882], [-5.757, 4.814, 16.949], [-2.704, 4.818, 16.997], [-8.83, 4.825, 16.993], [-15.017, 4.818, 17.1], [-11.922, 4.823, 17.1], [-2.722, 2.867, 18.806], [-15.045, 2.877, 18.851], [-11.899, 2.877, 18.839], [-8.804, 2.861, 18.796], [-5.756, 2.857, 18.778], [-4.234, 5.381, 18.796], [-1.196, 5.38, 18.852], [-13.477, 5.39, 18.868], [-10.347, 5.376, 18.83], [-7.278, 5.374, 18.78], [-4.236, 1.097, 18.763], [-1.197, 1.114, 18.811], [-13.477, 1.132, 18.822], [-10.347, 1.117, 18.8], [-7.274, 1.096, 18.756], [-2.734, 4.839, 20.648], [-15.039, 4.847, 20.642], [-11.905, 4.84, 20.611], [-8.793, 4.828, 20.598], [-5.753, 4.821, 20.61], [-2.714, 0.641, 20.817], [-15.04, 0.642, 20.81], [-11.921, 0.634, 20.773], [-8.807, 0.625, 20.771], [-5.747, 0.631, 20.787], [-4.228, 3.071, 21.272], [-1.188, 3.094, 21.265], [-13.483, 3.089, 21.21], [-10.356, 3.082, 21.207], [-7.272, 3.072, 21.238], [-4.24, 0.354, 22.684], [-1.179, 0.361, 22.676], [-13.477, 0.355, 22.611], [-10.361, 0.357, 22.592], [-7.274, 0.349, 22.628], [-2.711, 5.07, 23.028], [-15.04, 5.074, 22.999], [-11.923, 5.074, 22.952], [-8.816, 5.057, 22.954], [-5.742, 5.045, 22.985], [-2.708, 2.037, 23.594], [-15.026, 2.068, 23.508], [-11.927, 2.077, 23.419], [-8.812, 2.062, 23.467], [-5.749, 2.041, 23.565], [-4.234, 3.767, 24.227], [-1.175, 3.772, 24.202], [-13.475, 3.771, 24.116], [-10.367, 3.76, 24.091], [-7.286, 3.777, 24.167]]}}, {"contact_face": "(10-2)", "contact_strains_percent": [4.0, 1.1], "area_angstrom2": 89.7, "formula": "Mo53P37Si105", "electron_barrier_eV": 0.65, "hole_barrier_eV": 0.47, "interface_energy_J_per_m2": 1.1, "rough_electron_barriers_at_the_semiconductors_upper_and_lower_faces_from_the_field_in_its_middle_eV": [0.77, 0.54], "k_mesh": [4, 2, 1], "largest_force_eV_per_angstrom": 0.1, "relaxation_settled": true, "thickest_mixed_layer_angstrom": 0.9, "contact_atoms": 90, "contact_atoms_over_3.6_angstrom_from_the_semiconductors": 60, "structure_from_the_learned_potential": {"lattice_angstrom": [[0.0, 6.662, 0.0], [-13.463, -3.331, 0.0], [4.699, 3.002, 38.719]], "species": ["Mo", "Mo", "Mo", "Mo", "Mo", "Mo", "P", "P", "Mo", "Mo", "Mo", "Mo", "P", "P", "P", "Mo", "Mo", "Mo", "Mo", "Mo", "P", "Mo", "P", "P", "Si", "Si", "Si", "Si", "Si", "Si", "Si", "P", "Si", "Si", "Si", "Si", "Si", "Si", "Si", "Si", "Si", "Si", "Si", "Si", "Si", "Si", "Si", "Si", "Si", "Si", "Si", "Si", "Si", "Si", "Si", "Si", "Si", "Si", "Si", "Si", "Si", "Si", "Si", "Si", "Si", "Si", "Si", "Si", "Si", "Si", "Si", "Si", "Si", "Si", "Si", "Si", "Si", "Si", "Si", "Si", "Si", "Si", "Si", "Si", "Si", "Si", "Si", "Si", "Si", "Si", "Si", "Si", "Si", "Si", "Si", "Si", "Si", "Si", "Si", "Si", "Si", "Si", "Si", "Si", "Si", "Si", "Si", "Si", "Si", "Si", "Si", "Si", "Si", "Si", "Si", "Si", "Si", "Si", "Si", "Si", "Si", "Si", "Si", "Si", "Si", "Si", "Si", "Si", "Si", "Si", "P", "P", "P", "Mo", "P", "Mo", "P", "Mo", "Mo", "P", "Mo", "P", "P", "Mo", "Mo", "Mo", "Mo", "Mo", "Mo", "P", "P", "Mo", "Mo", "Mo", "Mo", "P", "P", "Mo", "Mo", "P", "P", "P", "P", "Mo", "Mo", "Mo", "Mo", "P", "P", "Mo", "Mo", "Mo", "Mo", "Mo", "Mo", "P", "P", "Mo", "Mo", "Mo", "Mo", "P", "P", "Mo", "Mo", "P", "P", "P", "P", "Mo", "Mo", "Mo", "Mo", "P", "P"], "cartesian_positions_angstrom": [[-0.657, 4.983, -14.922], [-0.661, 1.64, -14.901], [-3.465, 3.295, -14.827], [-3.468, -0.002, -14.788], [-6.792, 3.331, -14.696], [-6.792, -0.042, -14.577], [-5.081, 1.663, -13.897], [-5.063, 4.959, -13.896], [-11.948, 0.209, -13.806], [-12.006, 3.073, -13.754], [-9.378, -1.705, -13.651], [-9.404, 1.674, -13.653], [-1.666, 3.316, -13.232], [-1.642, -0.014, -13.132], [-8.281, -0.025, -12.282], [-6.62, 1.729, -12.165], [-6.608, 4.897, -12.168], [-3.462, 4.889, -12.094], [-3.473, 1.718, -12.085], [-0.289, 1.765, -12.027], [-11.277, -1.782, -12.024], [-0.299, 4.878, -12.019], [-8.397, 3.318, -11.968], [-11.223, 1.733, -11.89], [-4.998, -0.026, -11.029], [-5.057, 3.311, -10.783], [-12.19, -0.027, -10.695], [-2.013, 3.29, -10.661], [-10.166, 3.364, -10.611], [-2.673, -0.037, -10.431], [-7.23, 0.008, -10.328], [-0.423, -0.002, -10.286], [-5.642, 3.321, -8.401], [-11.591, -0.007, -8.353], [-3.792, -0.037, -8.289], [-9.657, 3.351, -8.287], [-1.923, 3.325, -8.276], [-13.483, -3.33, -8.105], [-7.676, -0.001, -8.089], [-7.632, 4.374, -7.524], [-9.666, 1.114, -7.504], [-5.699, 1.14, -7.473], [-3.816, 4.434, -7.453], [-13.474, 1.082, -7.453], [-11.542, -2.192, -7.454], [-1.942, 1.146, -7.41], [-7.693, 4.442, -5.104], [-3.846, 4.442, -5.104], [-5.77, 1.11, -5.104], [0.0, 4.442, -5.104], [-1.923, 1.11, -5.104], [-9.616, 1.11, -5.104], [-11.539, -2.221, -5.104], [-5.77, -1.11, -4.318], [-1.923, 5.552, -4.318], [-3.846, 2.221, -4.318], [-11.539, 2.221, -4.318], [0.0, 2.221, -4.318], [-7.693, 2.221, -4.318], [-9.616, -1.11, -4.318], [-5.77, -1.11, -1.963], [-1.923, 5.552, -1.963], [-3.846, 2.221, -1.963], [-11.539, 2.221, -1.963], [0.0, 2.221, -1.963], [-7.693, 2.221, -1.963], [-9.616, -1.11, -1.963], [-3.846, 0.0, -1.178], [0.0, 6.662, -1.178], [-1.923, 3.331, -1.178], [-9.616, 3.331, -1.178], [-11.539, 0.0, -1.178], [-5.77, 3.331, -1.178], [-7.693, 0.0, -1.178], [-3.846, 0.0, 1.178], [0.0, 6.662, 1.178], [-1.923, 3.331, 1.178], [-9.616, 3.331, 1.178], [-11.539, 0.0, 1.178], [-5.77, 3.331, 1.178], [-7.693, 0.0, 1.178], [-1.923, 1.11, 1.963], [-11.539, -2.221, 1.963], [0.0, 4.442, 1.963], [-7.693, 4.442, 1.963], [-9.616, 1.11, 1.963], [-3.846, 4.442, 1.963], [-5.77, 1.11, 1.963], [-1.923, 1.11, 4.318], [-11.539, -2.221, 4.318], [0.0, 4.442, 4.318], [-7.693, 4.442, 4.318], [-9.616, 1.11, 4.318], [-3.846, 4.442, 4.318], [-5.77, 1.11, 4.318], [0.0, 2.221, 5.104], [-9.616, -1.11, 5.104], [-11.539, 2.221, 5.104], [-5.77, -1.11, 5.104], [-7.693, 2.221, 5.104], [-1.923, 5.552, 5.104], [-3.846, 2.221, 5.104], [-0.028, 2.233, 7.43], [-1.918, 5.535, 7.445], [-9.604, -1.111, 7.446], [-11.557, 2.258, 7.461], [-3.873, 2.22, 7.467], [-7.688, 2.218, 7.5], [-5.77, -1.15, 7.5], [-11.547, 0.005, 8.133], [-3.827, -0.012, 8.204], [-1.946, 3.318, 8.245], [-0.036, 0.038, 8.242], [-9.625, 3.347, 8.277], [-7.69, -0.013, 8.285], [-5.772, 3.294, 8.4], [-11.58, 0.085, 10.436], [-3.749, -0.079, 10.533], [-1.93, 3.306, 10.594], [-0.116, 0.044, 10.617], [-9.66, 3.336, 10.653], [-7.715, -0.037, 10.659], [-5.705, 3.229, 10.853], [-0.038, 4.47, 11.334], [-11.645, -2.13, 11.35], [-9.69, 1.102, 11.422], [-5.676, 0.84, 11.468], [-7.712, 4.405, 11.472], [-3.735, 4.452, 11.548], [-2.0, 1.175, 11.61], [-11.609, 3.044, 13.428], [-11.686, -0.515, 13.433], [-4.952, -0.19, 13.549], [-13.405, -2.104, 13.688], [-7.796, 4.62, 13.744], [-13.267, 1.294, 13.838], [-7.946, 1.342, 13.909], [-10.344, 1.243, 13.958], [-3.169, 4.728, 14.107], [-4.792, 2.959, 14.104], [-3.036, 1.267, 14.17], [-1.42, 3.009, 14.686], [-1.399, 6.259, 14.77], [-5.865, 4.809, 15.193], [-5.973, 1.228, 15.273], [-8.569, -0.531, 15.443], [-8.567, 3.167, 15.477], [-12.004, 3.114, 15.811], [-12.025, -0.52, 15.814], [-10.237, -2.019, 16.406], [-10.239, 1.303, 16.37], [-3.69, 3.008, 16.41], [-3.688, -0.332, 16.428], [-1.039, 1.341, 16.413], [-1.034, 4.605, 16.457], [-6.808, 3.028, 17.002], [-6.825, -0.377, 17.015], [-8.444, -2.011, 18.077], [-8.445, 1.316, 18.043], [-2.85, 4.662, 18.015], [-2.838, 1.332, 18.005], [-13.357, -0.366, 18.038], [-13.356, 2.989, 18.014], [-5.48, 4.661, 18.054], [-5.502, 1.319, 18.037], [-11.531, -2.025, 18.463], [-11.543, 1.317, 18.419], [-9.854, 2.977, 19.12], [-9.862, -0.344, 19.121], [-0.911, 4.658, 19.492], [-0.918, 1.303, 19.493], [-3.71, 2.959, 19.622], [-3.693, -0.306, 19.631], [-7.042, 2.956, 20.012], [-7.023, -0.313, 19.989], [-5.318, 4.652, 20.564], [-5.326, 1.323, 20.597], [-12.22, -0.321, 20.722], [-12.223, 2.954, 20.725], [-9.528, -2.014, 20.797], [-9.502, 1.316, 20.788], [-1.894, 2.982, 21.225], [-1.87, -0.347, 21.236], [-3.565, 4.618, 22.249], [-3.566, 1.358, 22.267], [-11.341, 1.31, 22.316], [-11.386, -2.01, 22.296], [-8.43, -0.345, 22.354], [-8.4, 2.984, 22.362], [-0.551, 4.614, 22.325], [-0.55, 1.348, 22.326], [-6.624, 4.696, 22.609], [-6.639, 1.286, 22.612], [-4.984, 2.986, 23.37], [-4.919, -0.341, 23.357]]}, "structure_relaxed_in_r2scan": {"lattice_angstrom": [[0.0, 6.662, 0.0], [-13.463, -3.331, 0.0], [4.614, 3.066, 38.727]], "species": ["Mo", "Mo", "Mo", "Mo", "Mo", "Mo", "P", "P", "Mo", "Mo", "Mo", "Mo", "P", "P", "P", "Mo", "Mo", "Mo", "Mo", "Mo", "P", "Mo", "P", "P", "Si", "Si", "Si", "Si", "Si", "Si", "Si", "P", "Si", "Si", "Si", "Si", "Si", "Si", "Si", "Si", "Si", "Si", "Si", "Si", "Si", "Si", "Si", "Si", "Si", "Si", "Si", "Si", "Si", "Si", "Si", "Si", "Si", "Si", "Si", "Si", "Si", "Si", "Si", "Si", "Si", "Si", "Si", "Si", "Si", "Si", "Si", "Si", "Si", "Si", "Si", "Si", "Si", "Si", "Si", "Si", "Si", "Si", "Si", "Si", "Si", "Si", "Si", "Si", "Si", "Si", "Si", "Si", "Si", "Si", "Si", "Si", "Si", "Si", "Si", "Si", "Si", "Si", "Si", "Si", "Si", "Si", "Si", "Si", "Si", "Si", "Si", "Si", "Si", "Si", "Si", "Si", "Si", "Si", "Si", "Si", "Si", "Si", "Si", "Si", "Si", "Si", "Si", "Si", "Si", "Si", "P", "P", "P", "Mo", "P", "Mo", "P", "Mo", "Mo", "P", "Mo", "P", "P", "Mo", "Mo", "Mo", "Mo", "Mo", "Mo", "P", "P", "Mo", "Mo", "Mo", "Mo", "P", "P", "Mo", "Mo", "P", "P", "P", "P", "Mo", "Mo", "Mo", "Mo", "P", "P", "Mo", "Mo", "Mo", "Mo", "Mo", "Mo", "P", "P", "Mo", "Mo", "Mo", "Mo", "P", "P", "Mo", "Mo", "P", "P", "P", "P", "Mo", "Mo", "Mo", "Mo", "P", "P"], "cartesian_positions_angstrom": [[-0.734, 5.062, -14.877], [-0.739, 1.561, -14.883], [-3.468, 3.28, -14.862], [-3.467, 0.008, -14.807], [-6.72, 3.338, -14.767], [-6.791, -0.062, -14.643], [-5.103, 1.66, -13.944], [-5.068, 4.948, -13.933], [-12.004, 0.189, -13.765], [-12.033, 3.107, -13.719], [-9.499, -1.654, -13.697], [-9.592, 1.619, -13.688], [-1.702, 3.312, -13.228], [-1.676, -0.012, -13.095], [-8.461, -0.008, -12.178], [-6.722, 1.672, -12.304], [-6.704, 4.99, -12.3], [-3.46, 4.968, -12.138], [-3.483, 1.671, -12.123], [-0.347, 1.776, -12.013], [-11.309, -1.802, -12.04], [-0.335, 4.862, -12.007], [-8.446, 3.335, -12.079], [-11.271, 1.788, -11.839], [-5.146, -0.004, -11.211], [-5.139, 3.319, -10.89], [-12.204, -0.054, -10.719], [-2.065, 3.302, -10.653], [-10.134, 3.4, -10.587], [-2.878, -0.025, -10.321], [-7.298, 0.016, -10.314], [-0.579, -0.01, -10.278], [-5.672, 3.337, -8.476], [-11.599, -0.007, -8.367], [-3.785, -0.018, -8.172], [-9.645, 3.35, -8.269], [-1.951, 3.332, -8.285], [-13.503, -3.337, -8.117], [-7.692, 0.003, -8.084], [-7.632, 4.381, -7.522], [-9.675, 1.111, -7.5], [-5.723, 1.159, -7.486], [-3.847, 4.419, -7.444], [-13.493, 1.077, -7.459], [-11.556, -2.2, -7.47], [-1.931, 1.151, -7.377], [-7.693, 4.442, -5.104], [-3.846, 4.442, -5.104], [-5.77, 1.11, -5.104], [0.0, 4.442, -5.104], [-1.923, 1.11, -5.104], [-9.616, 1.11, -5.104], [-11.539, -2.221, -5.104], [-5.77, -1.11, -4.318], [-1.923, 5.552, -4.318], [-3.846, 2.221, -4.318], [-11.539, 2.221, -4.318], [0.0, 2.221, -4.318], [-7.693, 2.221, -4.318], [-9.616, -1.11, -4.318], [-5.77, -1.11, -1.963], [-1.923, 5.552, -1.963], [-3.846, 2.221, -1.963], [-11.539, 2.221, -1.963], [0.0, 2.221, -1.963], [-7.693, 2.221, -1.963], [-9.616, -1.11, -1.963], [-3.846, 0.0, -1.178], [0.0, 6.662, -1.178], [-1.923, 3.331, -1.178], [-9.616, 3.331, -1.178], [-11.539, 0.0, -1.178], [-5.77, 3.331, -1.178], [-7.693, 0.0, -1.178], [-3.846, 0.0, 1.178], [0.0, 6.662, 1.178], [-1.923, 3.331, 1.178], [-9.616, 3.331, 1.178], [-11.539, 0.0, 1.178], [-5.77, 3.331, 1.178], [-7.693, 0.0, 1.178], [-1.923, 1.11, 1.963], [-11.539, -2.221, 1.963], [0.0, 4.442, 1.963], [-7.693, 4.442, 1.963], [-9.616, 1.11, 1.963], [-3.846, 4.442, 1.963], [-5.77, 1.11, 1.963], [-1.923, 1.11, 4.318], [-11.539, -2.221, 4.318], [0.0, 4.442, 4.318], [-7.693, 4.442, 4.318], [-9.616, 1.11, 4.318], [-3.846, 4.442, 4.318], [-5.77, 1.11, 4.318], [0.0, 2.221, 5.104], [-9.616, -1.11, 5.104], [-11.539, 2.221, 5.104], [-5.77, -1.11, 5.104], [-7.693, 2.221, 5.104], [-1.923, 5.552, 5.104], [-3.846, 2.221, 5.104], [-0.024, 2.229, 7.426], [-1.91, 5.524, 7.44], [-9.596, -1.105, 7.447], [-11.549, 2.25, 7.471], [-3.865, 2.217, 7.458], [-7.676, 2.233, 7.501], [-5.773, -1.141, 7.499], [-11.546, -0.007, 8.142], [-3.816, -0.018, 8.179], [-1.941, 3.306, 8.238], [-0.032, 0.035, 8.236], [-9.618, 3.35, 8.275], [-7.691, 0.002, 8.281], [-5.751, 3.301, 8.384], [-11.578, 0.084, 10.448], [-3.727, -0.075, 10.495], [-1.912, 3.302, 10.579], [-0.115, 0.039, 10.616], [-9.639, 3.331, 10.655], [-7.721, -0.02, 10.658], [-5.678, 3.256, 10.828], [-0.031, 4.468, 11.327], [-11.636, -2.144, 11.315], [-9.698, 1.101, 11.43], [-5.655, 0.865, 11.407], [-7.694, 4.411, 11.463], [-3.705, 4.467, 11.516], [-2.016, 1.18, 11.615], [-11.667, 3.097, 13.435], [-11.75, -0.45, 13.475], [-4.96, -0.148, 13.466], [-13.454, -2.049, 13.666], [-7.808, 4.651, 13.737], [-13.336, 1.355, 13.845], [-7.97, 1.395, 13.921], [-10.356, 1.303, 13.929], [-3.214, 4.757, 14.076], [-4.882, 3.024, 14.183], [-3.09, 1.338, 14.12], [-1.505, 3.073, 14.537], [-1.492, 6.305, 14.791], [-5.904, 4.932, 15.154], [-5.978, 1.191, 15.221], [-8.706, -0.525, 15.406], [-8.607, 3.205, 15.485], [-12.041, 2.992, 15.852], [-12.028, -0.277, 15.874], [-10.334, -1.996, 16.393], [-10.28, 1.355, 16.389], [-3.836, 3.019, 16.43], [-3.725, -0.231, 16.39], [-1.112, 1.478, 16.323], [-1.2, 4.569, 16.374], [-6.764, 3.086, 17.03], [-7.007, -0.346, 16.955], [-8.52, -1.956, 18.052], [-8.485, 1.376, 17.988], [-2.96, 4.727, 17.996], [-2.86, 1.384, 17.962], [-13.379, -0.274, 17.99], [-13.39, 3.022, 17.936], [-5.523, 4.884, 18.014], [-5.539, 1.172, 17.98], [-11.57, -1.993, 18.445], [-11.515, 1.415, 18.489], [-9.861, 3.046, 19.12], [-9.875, -0.29, 19.166], [-0.978, 4.731, 19.407], [-0.949, 1.348, 19.429], [-3.788, 2.962, 19.557], [-3.698, -0.196, 19.606], [-7.032, 2.929, 19.884], [-7.095, -0.148, 20.005], [-5.421, 4.728, 20.494], [-5.367, 1.372, 20.573], [-12.216, -0.278, 20.675], [-12.331, 3.031, 20.731], [-9.556, -2.011, 20.852], [-9.507, 1.434, 20.84], [-2.008, 3.048, 21.136], [-1.837, -0.274, 21.227], [-3.652, 4.706, 22.166], [-3.623, 1.396, 22.203], [-11.426, 1.365, 22.293], [-11.463, -1.945, 22.294], [-8.469, -0.278, 22.358], [-8.526, 3.045, 22.483], [-0.63, 4.566, 22.272], [-0.628, 1.539, 22.285], [-6.747, 4.691, 22.502], [-6.731, 1.42, 22.557], [-5.022, 3.058, 23.301], [-5.033, -0.285, 23.331]]}}, {"contact_face": "(101)", "contact_strains_percent": [4.0, 2.5], "area_angstrom2": 89.7, "formula": "Mo53P37Si119", "electron_barrier_eV": 0.62, "hole_barrier_eV": 0.5, "interface_energy_J_per_m2": 1.11, "rough_electron_barriers_at_the_semiconductors_upper_and_lower_faces_from_the_field_in_its_middle_eV": [0.68, 0.56], "k_mesh": [4, 2, 1], "largest_force_eV_per_angstrom": 0.117, "relaxation_settled": true, "thickest_mixed_layer_angstrom": 1.0, "contact_atoms": 90, "contact_atoms_over_3.6_angstrom_from_the_semiconductors": 62, "structure_from_the_learned_potential": {"lattice_angstrom": [[0.0, 6.662, 0.0], [-13.463, -3.331, 0.0], [-1.49, -2.882, 41.838]], "species": ["Mo", "Mo", "Mo", "Mo", "Mo", "Mo", "P", "P", "Mo", "Mo", "Mo", "Mo", "P", "P", "Mo", "Mo", "P", "Mo", "Mo", "P", "Mo", "Mo", "P", "P", "Si", "Si", "Si", "Si", "Si", "Si", "Si", "P", "Si", "Si", "Si", "Si", "Si", "Si", "Si", "Si", "Si", "Si", "Si", "Si", "Si", "Si", "Si", "Si", "Si", "Si", "Si", "Si", "Si", "Si", "Si", "Si", "Si", "Si", "Si", "Si", "Si", "Si", "Si", "Si", "Si", "Si", "Si", "Si", "Si", "Si", "Si", "Si", "Si", "Si", "Si", "Si", "Si", "Si", "Si", "Si", "Si", "Si", "Si", "Si", "Si", "Si", "Si", "Si", "Si", "Si", "Si", "Si", "Si", "Si", "Si", "Si", "Si", "Si", "Si", "Si", "Si", "Si", "Si", "Si", "Si", "Si", "Si", "Si", "Si", "Si", "Si", "Si", "Si", "Si", "Si", "Si", "Si", "Si", "Si", "Si", "Si", "Si", "Si", "Si", "Si", "Si", "Si", "Si", "Si", "Si", "Si", "Si", "Si", "Si", "Si", "Si", "Si", "Si", "Si", "Si", "Si", "Si", "Si", "Si", "P", "P", "Mo", "P", "P", "Mo", "Mo", "P", "P", "Mo", "Mo", "P", "P", "Mo", "Mo", "Mo", "Mo", "Mo", "Mo", "P", "P", "Mo", "Mo", "Mo", "Mo", "P", "P", "P", "P", "Mo", "Mo", "Mo", "Mo", "P", "P", "Mo", "Mo", "P", "P", "Mo", "Mo", "Mo", "Mo", "Mo", "Mo", "P", "P", "Mo", "Mo", "Mo", "Mo", "P", "P", "P", "P", "Mo", "Mo", "Mo", "Mo", "P", "P", "Mo", "Mo", "P", "P"], "cartesian_positions_angstrom": [[-8.912, 3.873, -18.07], [-8.93, 0.535, -18.028], [-6.12, 2.157, -17.97], [-2.797, 2.225, -17.85], [-6.12, -1.081, -17.931], [-2.784, 5.51, -17.729], [-4.502, 0.556, -17.038], [-4.53, 3.851, -17.046], [-11.093, 2.436, -16.95], [-11.031, -1.375, -16.903], [-0.174, 0.566, -16.806], [-0.202, 3.846, -16.801], [-7.914, 2.209, -16.371], [-7.94, -1.121, -16.268], [-2.969, 3.803, -15.329], [-2.955, 0.612, -15.321], [-1.276, 5.529, -15.408], [-6.133, 3.797, -15.246], [-6.116, 0.597, -15.23], [-11.762, 0.438, -15.179], [-9.29, 0.661, -15.162], [-9.283, 3.769, -15.16], [-11.821, -2.705, -15.035], [-1.191, 2.212, -15.124], [-4.579, 5.525, -14.199], [-4.532, 2.205, -13.948], [-10.858, 2.198, -13.846], [-12.879, -1.069, -13.771], [-7.559, 2.179, -13.797], [-6.896, -1.143, -13.547], [-2.356, 5.574, -13.478], [-9.15, -1.112, -13.417], [-3.963, 2.213, -11.565], [-11.46, 2.21, -11.506], [-13.395, -1.086, -11.451], [-7.672, 2.205, -11.405], [-5.833, -1.141, -11.391], [-9.571, -1.106, -11.235], [-1.925, 5.555, -11.24], [-1.97, 3.259, -10.718], [-13.388, 3.336, -10.678], [-3.91, 0.034, -10.633], [-11.517, 0.03, -10.591], [-9.584, 3.304, -10.592], [-5.782, 3.32, -10.585], [-7.669, 0.041, -10.488], [-1.928, 3.298, -8.319], [-13.434, 3.331, -8.291], [-3.856, 0.008, -8.266], [-9.608, 3.327, -8.236], [-11.534, 0.017, -8.235], [-5.762, 3.338, -8.236], [-7.678, 0.019, -8.166], [-0.016, 4.438, -7.484], [-1.912, 1.096, -7.481], [-3.83, 4.441, -7.478], [-11.531, -2.215, -7.465], [-7.685, 4.442, -7.449], [-9.617, 1.12, -7.438], [-5.751, 1.126, -7.436], [-7.693, 4.442, -5.104], [-3.846, 4.442, -5.104], [-5.77, 1.11, -5.104], [0.0, 4.442, -5.104], [-1.923, 1.11, -5.104], [-9.616, 1.11, -5.104], [-11.539, -2.221, -5.104], [-5.77, -1.11, -4.318], [-1.923, 5.552, -4.318], [-3.846, 2.221, -4.318], [-11.539, 2.221, -4.318], [0.0, 2.221, -4.318], [-7.693, 2.221, -4.318], [-9.616, -1.11, -4.318], [-5.77, -1.11, -1.963], [-1.923, 5.552, -1.963], [-3.846, 2.221, -1.963], [-11.539, 2.221, -1.963], [0.0, 2.221, -1.963], [-7.693, 2.221, -1.963], [-9.616, -1.11, -1.963], [-3.846, 0.0, -1.178], [0.0, 6.662, -1.178], [-1.923, 3.331, -1.178], [-9.616, 3.331, -1.178], [-11.539, 0.0, -1.178], [-5.77, 3.331, -1.178], [-7.693, 0.0, -1.178], [-3.846, 0.0, 1.178], [0.0, 6.662, 1.178], [-1.923, 3.331, 1.178], [-9.616, 3.331, 1.178], [-11.539, 0.0, 1.178], [-5.77, 3.331, 1.178], [-7.693, 0.0, 1.178], [-1.923, 1.11, 1.963], [-11.539, -2.221, 1.963], [0.0, 4.442, 1.963], [-7.693, 4.442, 1.963], [-9.616, 1.11, 1.963], [-3.846, 4.442, 1.963], [-5.77, 1.11, 1.963], [-1.923, 1.11, 4.318], [-11.539, -2.221, 4.318], [0.0, 4.442, 4.318], [-7.693, 4.442, 4.318], [-9.616, 1.11, 4.318], [-3.846, 4.442, 4.318], [-5.77, 1.11, 4.318], [0.0, 2.221, 5.104], [-9.616, -1.11, 5.104], [-11.539, 2.221, 5.104], [-5.77, -1.11, 5.104], [-7.693, 2.221, 5.104], [-1.923, 5.552, 5.104], [-3.846, 2.221, 5.104], [-9.63, -1.112, 7.429], [-5.757, -1.113, 7.439], [-7.692, 2.259, 7.453], [-11.573, 2.226, 7.478], [-1.932, 5.524, 7.482], [-0.03, 2.188, 7.476], [-3.822, 2.223, 7.496], [-7.692, 0.014, 8.116], [-11.561, -0.023, 8.191], [-9.639, 3.348, 8.247], [-3.85, -0.013, 8.261], [-5.754, 3.347, 8.269], [-0.042, 6.638, 8.339], [-1.898, 3.327, 8.358], [-7.663, 0.067, 10.418], [-11.503, -0.041, 10.523], [-9.663, 3.333, 10.61], [-3.901, -0.057, 10.625], [-5.707, 3.326, 10.656], [-0.099, 6.622, 10.759], [-1.875, 3.323, 10.787], [-7.692, 4.519, 11.258], [-9.6, 1.074, 11.304], [-5.793, 1.094, 11.416], [-11.623, -2.23, 11.416], [-13.266, 1.065, 11.55], [-2.09, 1.077, 11.565], [-3.827, 4.443, 11.605], [-8.196, -0.81, 13.374], [-8.238, 2.733, 13.43], [-6.513, 4.258, 13.676], [-11.97, -2.305, 13.683], [-12.012, 1.012, 13.726], [-6.558, 0.99, 13.825], [-9.53, 0.947, 13.882], [-1.629, 5.966, 13.948], [-1.638, 2.677, 14.034], [-3.335, 0.98, 14.025], [-3.389, 4.341, 14.152], [-5.058, -0.665, 14.75], [-5.018, 2.628, 14.753], [-0.476, 0.967, 15.179], [-0.46, 4.35, 15.273], [-11.283, 2.812, 15.368], [-11.292, -0.813, 15.398], [-7.832, -0.85, 15.767], [-7.846, 2.795, 15.793], [-9.637, 4.322, 16.345], [-9.612, 0.978, 16.324], [-2.728, 6.178, 16.356], [-2.726, 2.455, 16.361], [-5.447, 0.987, 16.484], [-5.356, 4.314, 16.435], [-12.985, 2.682, 16.974], [-13.022, -0.694, 16.998], [-3.612, 0.981, 18.023], [-3.463, 4.317, 17.917], [-11.392, -2.339, 18.026], [-11.387, 0.993, 18.013], [-0.884, 0.96, 18.012], [-0.904, 4.352, 17.989], [-6.496, -0.701, 18.04], [-6.503, 2.67, 18.051], [-8.283, 0.975, 18.345], [-8.324, 4.327, 18.416], [-9.986, 2.645, 19.097], [-9.989, -0.664, 19.093], [-5.478, 0.981, 19.515], [-5.44, 4.32, 19.464], [-2.681, 6.036, 19.602], [-2.662, 2.602, 19.592], [-12.813, 2.612, 19.945], [-12.803, -0.638, 19.954], [-1.029, 0.988, 20.551], [-1.078, 4.315, 20.531], [-7.609, -0.852, 20.692], [-7.633, 2.819, 20.683], [-10.323, 0.986, 20.768], [-10.354, -2.336, 20.772], [-4.514, -0.673, 21.226], [-4.46, 2.647, 21.198], [-8.41, 0.987, 22.226], [-8.541, 4.311, 22.319], [-2.794, 1.022, 22.234], [-2.806, 4.291, 22.216], [-5.84, 1.05, 22.31], [-5.815, 4.252, 22.297], [-11.43, -0.673, 22.343], [-11.404, 2.655, 22.338], [-13.203, 1.027, 22.565], [-13.183, -2.368, 22.56], [-1.444, 5.99, 23.326], [-1.39, 2.656, 23.34]]}, "structure_relaxed_in_r2scan": {"lattice_angstrom": [[0.0, 6.662, 0.0], [-13.463, -3.331, 0.0], [-1.254, -2.803, 41.83]], "species": ["Mo", "Mo", "Mo", "Mo", "Mo", "Mo", "P", "P", "Mo", "Mo", "Mo", "Mo", "P", "P", "Mo", "Mo", "P", "Mo", "Mo", "P", "Mo", "Mo", "P", "P", "Si", "Si", "Si", "Si", "Si", "Si", "Si", "P", "Si", "Si", "Si", "Si", "Si", "Si", "Si", "Si", "Si", "Si", "Si", "Si", "Si", "Si", "Si", "Si", "Si", "Si", "Si", "Si", "Si", "Si", "Si", "Si", "Si", "Si", "Si", "Si", "Si", "Si", "Si", "Si", "Si", "Si", "Si", "Si", "Si", "Si", "Si", "Si", "Si", "Si", "Si", "Si", "Si", "Si", "Si", "Si", "Si", "Si", "Si", "Si", "Si", "Si", "Si", "Si", "Si", "Si", "Si", "Si", "Si", "Si", "Si", "Si", "Si", "Si", "Si", "Si", "Si", "Si", "Si", "Si", "Si", "Si", "Si", "Si", "Si", "Si", "Si", "Si", "Si", "Si", "Si", "Si", "Si", "Si", "Si", "Si", "Si", "Si", "Si", "Si", "Si", "Si", "Si", "Si", "Si", "Si", "Si", "Si", "Si", "Si", "Si", "Si", "Si", "Si", "Si", "Si", "Si", "Si", "Si", "Si", "P", "P", "Mo", "P", "P", "Mo", "Mo", "P", "P", "Mo", "Mo", "P", "P", "Mo", "Mo", "Mo", "Mo", "Mo", "Mo", "P", "P", "Mo", "Mo", "Mo", "Mo", "P", "P", "P", "P", "Mo", "Mo", "Mo", "Mo", "P", "P", "Mo", "Mo", "P", "P", "Mo", "Mo", "Mo", "Mo", "Mo", "Mo", "P", "P", "Mo", "Mo", "Mo", "Mo", "P", "P", "P", "P", "Mo", "Mo", "Mo", "Mo", "P", "P", "Mo", "Mo", "P", "P"], "cartesian_positions_angstrom": [[-8.884, 3.932, -18.04], [-8.868, 0.464, -18.03], [-6.148, 2.197, -18.002], [-2.876, 2.249, -17.892], [-6.144, -1.119, -17.945], [-2.822, 5.485, -17.79], [-4.512, 0.558, -17.09], [-4.551, 3.844, -17.058], [-11.067, 2.4, -16.905], [-11.041, -1.341, -16.864], [-0.022, 0.51, -16.823], [-0.114, 3.887, -16.843], [-7.925, 2.208, -16.369], [-7.934, -1.125, -16.24], [-2.903, 3.886, -15.443], [-2.891, 0.558, -15.453], [-1.147, 5.544, -15.313], [-6.155, 3.868, -15.265], [-6.136, 0.551, -15.274], [-11.758, 0.421, -15.184], [-9.264, 0.66, -15.153], [-9.28, 3.767, -15.151], [-11.806, -2.653, -14.983], [-1.168, 2.222, -15.222], [-4.47, 5.55, -14.364], [-4.477, 2.203, -14.041], [-10.856, 2.17, -13.863], [-12.934, -1.037, -13.742], [-7.561, 2.186, -13.79], [-6.73, -1.121, -13.44], [-2.322, 5.584, -13.46], [-9.026, -1.114, -13.404], [-3.962, 2.225, -11.632], [-11.472, 2.216, -11.518], [-13.432, -1.085, -11.428], [-7.669, 2.205, -11.407], [-5.854, -1.12, -11.276], [-9.571, -1.107, -11.245], [-1.936, 5.562, -11.23], [-1.996, 3.268, -10.712], [-13.401, 3.333, -10.674], [-3.907, 0.055, -10.636], [-11.528, 0.026, -10.616], [-9.586, 3.301, -10.596], [-5.774, 3.307, -10.58], [-7.696, 0.049, -10.441], [-1.944, 3.29, -8.315], [-13.427, 3.33, -8.287], [-3.866, 0.023, -8.267], [-9.611, 3.326, -8.238], [-11.543, 0.02, -8.251], [-5.759, 3.329, -8.236], [-7.697, 0.03, -8.134], [-0.027, 4.432, -7.492], [-1.914, 1.088, -7.482], [-3.836, 4.448, -7.482], [-11.527, -2.21, -7.466], [-7.686, 4.438, -7.453], [-9.635, 1.12, -7.431], [-5.757, 1.125, -7.427], [-7.693, 4.442, -5.104], [-3.846, 4.442, -5.104], [-5.77, 1.11, -5.104], [0.0, 4.442, -5.104], [-1.923, 1.11, -5.104], [-9.616, 1.11, -5.104], [-11.539, -2.221, -5.104], [-5.77, -1.11, -4.318], [-1.923, 5.552, -4.318], [-3.846, 2.221, -4.318], [-11.539, 2.221, -4.318], [0.0, 2.221, -4.318], [-7.693, 2.221, -4.318], [-9.616, -1.11, -4.318], [-5.77, -1.11, -1.963], [-1.923, 5.552, -1.963], [-3.846, 2.221, -1.963], [-11.539, 2.221, -1.963], [0.0, 2.221, -1.963], [-7.693, 2.221, -1.963], [-9.616, -1.11, -1.963], [-3.846, 0.0, -1.178], [0.0, 6.662, -1.178], [-1.923, 3.331, -1.178], [-9.616, 3.331, -1.178], [-11.539, 0.0, -1.178], [-5.77, 3.331, -1.178], [-7.693, 0.0, -1.178], [-3.846, 0.0, 1.178], [0.0, 6.662, 1.178], [-1.923, 3.331, 1.178], [-9.616, 3.331, 1.178], [-11.539, 0.0, 1.178], [-5.77, 3.331, 1.178], [-7.693, 0.0, 1.178], [-1.923, 1.11, 1.963], [-11.539, -2.221, 1.963], [0.0, 4.442, 1.963], [-7.693, 4.442, 1.963], [-9.616, 1.11, 1.963], [-3.846, 4.442, 1.963], [-5.77, 1.11, 1.963], [-1.923, 1.11, 4.318], [-11.539, -2.221, 4.318], [0.0, 4.442, 4.318], [-7.693, 4.442, 4.318], [-9.616, 1.11, 4.318], [-3.846, 4.442, 4.318], [-5.77, 1.11, 4.318], [0.0, 2.221, 5.104], [-9.616, -1.11, 5.104], [-11.539, 2.221, 5.104], [-5.77, -1.11, 5.104], [-7.693, 2.221, 5.104], [-1.923, 5.552, 5.104], [-3.846, 2.221, 5.104], [-9.624, -1.109, 7.421], [-5.741, -1.1, 7.427], [-7.675, 2.27, 7.458], [-11.559, 2.24, 7.48], [-1.913, 5.532, 7.478], [-0.015, 2.204, 7.484], [-3.815, 2.234, 7.509], [-7.686, 0.011, 8.082], [-11.541, -0.01, 8.194], [-9.619, 3.354, 8.245], [-3.832, -0.013, 8.244], [-5.746, 3.375, 8.278], [-0.026, 6.647, 8.336], [-1.886, 3.339, 8.366], [-7.661, 0.077, 10.363], [-11.469, -0.036, 10.525], [-9.65, 3.324, 10.611], [-3.899, -0.045, 10.588], [-5.708, 3.337, 10.674], [-0.1, 6.642, 10.756], [-1.866, 3.317, 10.799], [-7.708, 4.542, 11.274], [-9.56, 1.074, 11.294], [-5.8, 1.084, 11.354], [-11.596, -2.23, 11.391], [-13.234, 1.077, 11.544], [-2.104, 1.081, 11.568], [-3.816, 4.471, 11.616], [-8.006, -0.749, 13.333], [-8.043, 2.8, 13.416], [-6.27, 4.311, 13.584], [-11.85, -2.246, 13.66], [-11.844, 1.065, 13.714], [-6.382, 1.045, 13.805], [-9.376, 1.014, 13.84], [-1.506, 6.051, 13.918], [-1.445, 2.739, 14.152], [-3.148, 1.066, 14.044], [-3.226, 4.414, 14.13], [-4.881, -0.576, 14.708], [-4.836, 2.678, 14.69], [-0.291, 0.955, 15.148], [-0.292, 4.5, 15.236], [-11.028, 2.914, 15.318], [-11.115, -0.747, 15.377], [-7.68, -0.637, 15.751], [-7.686, 2.727, 15.786], [-9.389, 4.402, 16.306], [-9.418, 1.036, 16.313], [-2.562, 6.179, 16.343], [-2.528, 2.618, 16.386], [-5.206, 1.083, 16.426], [-5.187, 4.379, 16.357], [-12.685, 2.773, 16.93], [-12.856, -0.636, 17.02], [-3.392, 1.055, 17.978], [-3.33, 4.402, 17.894], [-11.173, -2.281, 17.988], [-11.198, 1.077, 17.937], [-0.691, 0.918, 17.936], [-0.696, 4.547, 17.912], [-6.332, -0.608, 17.958], [-6.338, 2.726, 17.995], [-8.155, 1.035, 18.382], [-8.142, 4.415, 18.388], [-9.815, 2.721, 19.106], [-9.835, -0.598, 19.063], [-5.298, 1.037, 19.446], [-5.287, 4.411, 19.407], [-2.543, 6.052, 19.573], [-2.479, 2.744, 19.535], [-12.612, 2.707, 19.949], [-12.63, -0.567, 19.87], [-0.824, 1.07, 20.48], [-0.852, 4.394, 20.487], [-7.387, -0.622, 20.689], [-7.462, 2.749, 20.648], [-10.141, 1.024, 20.775], [-10.165, -2.228, 20.782], [-4.344, -0.605, 21.197], [-4.237, 2.739, 21.13], [-8.249, 1.075, 22.242], [-8.281, 4.385, 22.257], [-2.588, 1.087, 22.149], [-2.593, 4.384, 22.154], [-5.613, 1.183, 22.26], [-5.614, 4.282, 22.245], [-11.188, -0.607, 22.407], [-11.228, 2.736, 22.312], [-12.963, 1.051, 22.501], [-12.972, -2.25, 22.494], [-1.208, 6.064, 23.288], [-1.201, 2.736, 23.272]]}}], "notes_on_the_results": {"notes": ["at hole barriers under 0.25 eV the Fermi level is inside r²SCAN's own valence band, whose holes may hold the barrier up", "the search could add or remove atoms at the chemical potentials given, as if from a reservoir, and the interface energy includes what that gained; had the two crystals been their only source, with pure elements left over, the same cells would give 1.24 J/m², or less if those elements reacted in turn"]}, "run_times": ["structure search with the learned potential PET-MAD, 7 runs (143 to 252 atoms): 505 to 1,105 s each on 16 vCPUs (AMD EPYC, Intel Xeon).", "r²SCAN relaxation in our DFT code, 4 runs (195 to 252 atoms): 492 to 1,095 s each on 16 vCPUs (AMD EPYC, Intel Xeon).", "r²SCAN single point in our DFT code (252 atoms): 471 s on 60 vCPUs (AMD EPYC).", "r²SCAN single point in our DFT code, 3 runs (195 to 236 atoms): 163 to 234 s each on 16 vCPUs (AMD EPYC)."]}